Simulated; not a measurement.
{"material": "amorphous Mg₂Nd₂O₅ on GaAs", "family": "amorphous insulators on silicon, germanium and other cubic channels", "design": {"channel": "GaAs", "host": "Mg", "guest": "Nd", "share": 0.5, "nitrogen": 0}, "what": "one periodic stack of amorphous Mg₂Nd₂O₅ and GaAs(001), with two interfaces", "formula": "Ga48Mg30Nd30As40O87", "method": "A stack is periodic, with two abrupt interfaces on GaAs(001), and has no native oxide, interlayer, hydrogen or fixed charge. Both of the channel's faces end in Ga. The insulator has just enough extra anions to take the electrons of the faces' cut bonds. The insulator was melted and quenched between the faces by the learned potential PET-MAD, with every mass set to 25 u, under restraints that keep the channel whole, its back bonds free of anions, the anions apart and the film unpolarised. Then r²SCAN relaxed it for up to about eight steps at one k-point, with the channel's inner planes held, and lined up the two sides by the potentials at their atoms. The insulator's edges are medians over 6 cells of the glass alone, which PET-MAD quenched and r²SCAN relaxed. They are from PBE0 with 1/ε∞ of exact exchange, in one snapshot of PET-MAD's zero-point and 300 K vibrations. The channel's edges are HSE06's at r²SCAN's lattice, with the valence edge raised as spin–orbit coupling raises r²SCAN's. The code is our DFT code, but for the channel's lattice and spin–orbit shift and the glass's ε∞, which are VASP's.", "check_against_measurements": {"summary": "This method failed its check, against internal photoemission from one group on 12 channels and photoemission from seven groups on silicon. Between channels, a change in the insulator's conduction edge over the channel's valence edge was 0.68 eV off (root mean square), where 0.5 was allowed and predicting no change gives 0.70. A change of insulator was 0.69 eV off for electrons, against 0.64, and 0.87 for holes, against 0.92. Without silica, both were about twice as far off as predicting no change. Against internal photoemission, the conduction edges of insulators other than silica lay 0.5 eV too low on silicon, on average, and 0.5 eV too high on germanium. Barriers for holes were 0.7 eV too high on average, and Al₂O₃'s and HfO₂'s on silicon 0.9 to 2.3 eV too high. Nine of the alloy channels weren't compared, SiGe among them. The channel's gap, which the barrier for electrons subtracts, is unchecked, as are the density, the permittivity and the bonds.", "properties": {}}, "known_limit": "Where our DFT code holds a lanthanide's 4f shell in the core, it uses pslibrary's PAW files with an added f projector. That projector was set by agreement with VASP, so a repeat in VASP isn't wholly independent.", "caveats": ["The potential feels no long-range field, and it sets where the ions near the interface end up, and so the interface's dipole. Melting eight pairs again in r²SCAN moved their mean barriers by up to 0.7 eV, and the standard errors leave that out.", "A stack has a gap if r²SCAN gives it over 0.3 eV at its one k-point. The others are averaged in, and the mean is unsound if they are the majority.", "The learned potential treated Nd as La. DFT has Nd with its 4f shell in the core, so the edges leave out any 4f levels.", "By our own rule, a cell is partly crystallised if its cations' strongest Bragg peak is over half a perfect crystal's. Glassy ones have 0.15 to 0.4 of it, and some lie between.", "The hybrid's gaps of these glasses can miss those of real films by about 2 eV either way. Silica's is 9.9 eV against a measured 8.9 (Afanas'ev and Stesmans, 2000)."], "this_stack": {"electron_barrier_ev": 1.491, "hole_barrier_ev": 2.513, "r2scan_gap_at_one_k_point_ev": 1.79}, "mean_of_all_stacks": {"electron_barrier_ev": 1.772, "hole_barrier_ev": 2.231, "percent_with_a_gap": 90.0}, "partly_crystallised": false, "strongest_bragg_peak_of_the_cations": 0.188, "mean_atom_of_the_channel_faces": {"bonds_to_insulator_anions": 2.0, "bonds_to_insulator_cations": 0.25, "bonds_along_the_face": 0.0, "share_with_under_four_bonds": 0.0}, "largest_force_left_ev_angstrom": 0.386, "quench_ps": 13.8, "structure_from_learned_potential": {"lattice_angstrom": [[11.336, 0.0, 0.0], [0.0, 11.336, 0.0], [0.0, 0.0, 33.063]], "sites_fractional": [["Ga", 0.9773, 0.0017, 0.4267], ["Ga", 0.2586, 0.2816, 0.4317], ["Ga", 0.0416, 0.5239, 0.4313], ["Ga", 0.2455, 0.7296, 0.4348], ["Ga", 0.54, 0.0243, 0.4348], ["Ga", 0.7408, 0.2261, 0.4236], ["Ga", 0.4847, 0.4776, 0.4292], ["Ga", 0.7831, 0.7782, 0.4251], ["As", 0.1257, 0.3784, 0.3842], ["As", 0.3777, 0.1267, 0.3943], ["As", 0.1276, 0.874, 0.3921], ["As", 0.3831, 0.6295, 0.3877], ["As", 0.6261, 0.3735, 0.3866], ["As", 0.8735, 0.1236, 0.3793], ["As", 0.6271, 0.8783, 0.3869], ["As", 0.8883, 0.6253, 0.3883], ["Ga", 0.0021, 0.2532, 0.3413], ["Ga", 0.2525, 0.0004, 0.3472], ["Ga", 0.0067, 0.7542, 0.344], ["Ga", 0.2548, 0.5047, 0.3432], ["Ga", 0.4968, 0.2477, 0.3446], ["Ga", 0.7472, 0.9969, 0.3406], ["Ga", 0.502, 0.7526, 0.3432], ["Ga", 0.753, 0.5018, 0.344], ["As", 0.125, 0.125, 0.3], ["As", 0.375, 0.375, 0.3], ["As", 0.125, 0.625, 0.3], ["As", 0.375, 0.875, 0.3], ["As", 0.625, 0.125, 0.3], ["As", 0.875, 0.375, 0.3], ["As", 0.625, 0.625, 0.3], ["As", 0.875, 0.875, 0.3], ["Ga", 0.0, 0.0, 0.2572], ["Ga", 0.25, 0.25, 0.2572], ["Ga", 0.0, 0.5, 0.2572], ["Ga", 0.25, 0.75, 0.2572], ["Ga", 0.5, 0.0, 0.2572], ["Ga", 0.75, 0.25, 0.2572], ["Ga", 0.5, 0.5, 0.2572], ["Ga", 0.75, 0.75, 0.2572], ["As", 0.125, 0.375, 0.2143], ["As", 0.375, 0.125, 0.2143], ["As", 0.125, 0.875, 0.2143], ["As", 0.375, 0.625, 0.2143], ["As", 0.625, 0.375, 0.2143], ["As", 0.875, 0.125, 0.2143], ["As", 0.625, 0.875, 0.2143], ["As", 0.875, 0.625, 0.2143], ["Ga", 0.0, 0.25, 0.1714], ["Ga", 0.25, 0.0, 0.1714], ["Ga", 0.0, 0.75, 0.1714], ["Ga", 0.25, 0.5, 0.1714], ["Ga", 0.5, 0.25, 0.1714], ["Ga", 0.75, 0.0, 0.1714], ["Ga", 0.5, 0.75, 0.1714], ["Ga", 0.75, 0.5, 0.1714], ["As", 0.125, 0.125, 0.1286], ["As", 0.375, 0.375, 0.1286], ["As", 0.125, 0.625, 0.1286], ["As", 0.375, 0.875, 0.1286], ["As", 0.625, 0.125, 0.1286], ["As", 0.875, 0.375, 0.1286], ["As", 0.625, 0.625, 0.1286], ["As", 0.875, 0.875, 0.1286], ["Ga", 0.0002, 0.0018, 0.0829], ["Ga", 0.2454, 0.2589, 0.0851], ["Ga", 0.0064, 0.4935, 0.0843], ["Ga", 0.2532, 0.7488, 0.0828], ["Ga", 0.4947, 0.0029, 0.0884], ["Ga", 0.758, 0.2478, 0.0842], ["Ga", 0.4962, 0.5018, 0.084], ["Ga", 0.7525, 0.7498, 0.0878], ["As", 0.1364, 0.383, 0.0346], ["As", 0.3697, 0.1279, 0.0456], ["As", 0.1286, 0.8778, 0.0388], ["As", 0.3734, 0.6215, 0.0363], ["As", 0.6338, 0.3803, 0.0433], ["As", 0.885, 0.131, 0.0355], ["As", 0.6199, 0.875, 0.0495], ["As", 0.883, 0.6281, 0.0454], ["Ga", 0.0416, 0.2441, 0.9875], ["Ga", 0.2446, 0.0201, 0.9978], ["Ga", 0.011, 0.735, 0.9991], ["Ga", 0.2347, 0.531, 0.9827], ["Ga", 0.5137, 0.2329, 0.0071], ["Ga", 0.7259, 0.0072, 0.0069], ["Ga", 0.525, 0.7392, 0.0028], ["Ga", 0.7426, 0.5323, 0.0021], ["O", 0.0145, 0.4425, 0.6024], ["Mg", 0.4744, 0.8685, 0.6928], ["Mg", 0.4744, 0.8281, 0.7816], ["O", 0.8684, 0.3761, 0.8672], ["Mg", 0.8011, 0.6882, 0.5802], ["Mg", 0.2233, 0.0917, 0.9203], ["Mg", 0.8429, 0.7388, 0.6648], ["O", 0.691, 0.4483, 0.7938], ["O", 0.7971, 0.7539, 0.7236], ["O", 0.1178, 0.9577, 0.5942], ["O", 0.4976, 0.303, 0.9584], ["O", 0.652, 0.6541, 0.9827], ["Nd", 0.9966, 0.7276, 0.7515], ["O", 0.1648, 0.5354, 0.5436], ["O", 0.5074, 0.3053, 0.6167], ["O", 0.771, 0.4232, 0.6379], ["Mg", 0.8607, 0.8233, 0.5039], ["Mg", 0.0073, 0.4745, 0.5369], ["Nd", 0.6542, 0.529, 0.86], ["O", 0.5597, 0.5291, 0.4756], ["O", 0.48, 0.8804, 0.8652], ["Nd", 0.3422, 0.0525, 0.8389], ["Mg", 0.6428, 0.5319, 0.6582], ["Nd", 0.2069, 0.5353, 0.8511], ["O", 0.6087, 0.8974, 0.6549], ["O", 0.1495, 0.6274, 0.7903], ["Mg", 0.2614, 0.2274, 0.5284], ["Mg", 0.7531, 0.7427, 0.9451], ["Mg", 0.6455, 0.8378, 0.8487], ["Nd", 0.6868, 0.2275, 0.6369], ["O", 0.3597, 0.1956, 0.7261], ["O", 0.34, 0.3809, 0.5412], ["O", 0.7319, 0.0951, 0.5906], ["O", 0.8694, 0.8979, 0.4502], ["O", 0.0028, 0.5828, 0.8829], ["O", 0.9784, 0.4595, 0.4772], ["Mg", 0.1239, 0.8646, 0.8414], ["O", 0.1224, 0.1091, 0.9687], ["O", 0.873, 0.9308, 0.6603], ["Nd", 0.1943, 0.7372, 0.5448], ["O", 0.9285, 0.3907, 0.7413], ["O", 0.9338, 0.7736, 0.9506], ["Mg", 0.8709, 0.9383, 0.8252], ["Nd", 0.4036, 0.3424, 0.6746], ["O", 0.9647, 0.8497, 0.8681], ["O", 0.1966, 0.6948, 0.6166], ["O", 0.5109, 0.9395, 0.4806], ["O", 0.7288, 0.8892, 0.7943], ["O", 0.8533, 0.5555, 0.5473], ["Nd", 0.7279, 0.9615, 0.7252], ["Nd", 0.5391, 0.9944, 0.9285], ["O", 0.0224, 0.1021, 0.4665], ["O", 0.6483, 0.1289, 0.4552], ["Nd", 0.731, 0.2992, 0.7428], ["Nd", 0.7656, 0.4821, 0.4879], ["Mg", 0.7303, 0.7231, 0.7774], ["O", 0.9131, 0.1118, 0.8292], ["Nd", 0.3031, 0.0216, 0.5996], ["Nd", 0.2973, 0.624, 0.6747], ["O", 0.6953, 0.3509, 0.5469], ["Nd", 0.4137, 0.3436, 0.8989], ["O", 0.1224, 0.6462, 0.9705], ["Nd", 0.9609, 0.417, 0.6732], ["O", 0.9911, 0.6316, 0.6766], ["Nd", 0.72, 0.2949, 0.9465], ["Mg", 0.9332, 0.4614, 0.9171], ["Mg", 0.9491, 0.0808, 0.6848], ["O", 0.9423, 0.0535, 0.5459], ["Nd", 0.2509, 0.0052, 0.7321], ["O", 0.3043, 0.8779, 0.7953], ["O", 0.5894, 0.4327, 0.707], ["O", 0.0021, 0.3187, 0.9406], ["O", 0.7336, 0.9177, 0.959], ["Mg", 0.9574, 0.8942, 0.5721], ["O", 0.3299, 0.4722, 0.7245], ["O", 0.4586, 0.5505, 0.8711], ["O", 0.8787, 0.0963, 0.7377], ["O", 0.8209, 0.286, 0.4673], ["Nd", 0.5422, 0.7326, 0.4913], ["O", 0.1683, 0.5987, 0.4563], ["O", 0.6172, 0.1839, 0.784], ["Nd", 0.7669, 0.1523, 0.5233], ["O", 0.1768, 0.0033, 0.8724], ["O", 0.9115, 0.2215, 0.6538], ["O", 0.1734, 0.7896, 0.7181], ["O", 0.714, 0.6746, 0.6315], ["O", 0.4951, 0.1336, 0.8766], ["O", 0.2869, 0.5051, 0.9312], ["O", 0.209, 0.224, 0.5862], ["Mg", 0.0719, 0.7098, 0.9165], ["O", 0.1718, 0.1301, 0.7811], ["Mg", 0.081, 0.0102, 0.5116], ["O", 0.3823, 0.8652, 0.5617], ["O", 0.9388, 0.3028, 0.5414], ["O", 0.4979, 0.9601, 0.7419], ["Mg", 0.9972, 0.2753, 0.4804], ["O", 0.0315, 0.8382, 0.5206], ["O", 0.4774, 0.5777, 0.6392], ["O", 0.2438, 0.4419, 0.6452], ["O", 0.6235, 0.1212, 0.9851], ["O", 0.7284, 0.7137, 0.886], ["O", 0.6254, 0.3441, 0.8868], ["O", 0.1153, 0.0426, 0.6829], ["Mg", 0.5132, 0.1314, 0.741], ["Nd", 0.6995, 0.17, 0.8492], ["Nd", 0.9167, 0.4622, 0.8078], ["Mg", 0.7429, 0.9402, 0.6164], ["O", 0.3596, 0.3987, 0.4506], ["Nd", 0.4938, 0.5233, 0.7667], ["O", 0.8214, 0.1608, 0.9127], ["O", 0.7469, 0.7124, 0.4763], ["O", 0.7331, 0.9721, 0.8727], ["O", 0.4873, 0.8062, 0.9543], ["O", 0.3382, 0.01, 0.9523], ["Nd", 0.0304, 0.2313, 0.8722], ["O", 0.3513, 0.417, 0.8082], ["O", 0.8651, 0.6596, 0.8064], ["Nd", 0.5156, 0.4417, 0.5641], ["Mg", 0.046, 0.6091, 0.6175], ["O", 0.7836, 0.8512, 0.56], ["O", 0.5784, 0.6986, 0.8039], ["O", 0.7969, 0.4888, 0.9514], ["O", 0.1763, 0.2947, 0.4817], ["Nd", 0.393, 0.7206, 0.9015], ["Nd", 0.0954, 0.8506, 0.6542], ["Nd", 0.0151, 0.1791, 0.5932], ["O", 0.953, 0.7484, 0.6062], ["Mg", 0.2105, 0.4084, 0.5879], ["Mg", 0.0033, 0.0787, 0.7796], ["Nd", 0.2237, 0.3315, 0.7677], ["O", 0.4193, 0.7195, 0.7345], ["O", 0.2516, 0.0545, 0.5237], ["Nd", 0.5217, 0.7587, 0.608], ["O", 0.6365, 0.1563, 0.7], ["O", 0.3136, 0.7806, 0.4832], ["O", 0.5676, 0.6492, 0.5524], ["Nd", 0.8914, 0.9745, 0.919], ["O", 0.2472, 0.2257, 0.8843], ["O", 0.0968, 0.3747, 0.8247], ["O", 0.0197, 0.9034, 0.7884], ["Mg", 0.8887, 0.7006, 0.863], ["Mg", 0.3613, 0.9369, 0.5063], ["Mg", 0.2634, 0.7345, 0.7647], ["O", 0.2012, 0.7356, 0.877], ["Mg", 0.2476, 0.46, 0.4944], ["Mg", 0.8334, 0.4137, 0.5811], ["O", 0.3411, 0.8924, 0.6563]]}, "structure_after_r2scan": {"lattice_angstrom": [[11.336, 0.0, 0.0], [0.0, 11.336, 0.0], [0.0, 0.0, 33.063]], "sites_fractional": [["Ga", 0.9723, 0.9978, 0.429], ["Ga", 0.2587, 0.2793, 0.4309], ["Ga", 0.0366, 0.5207, 0.4318], ["Ga", 0.2445, 0.7221, 0.4361], ["Ga", 0.542, 0.0166, 0.4375], ["Ga", 0.7362, 0.2236, 0.425], ["Ga", 0.4861, 0.4719, 0.4295], ["Ga", 0.7805, 0.7724, 0.4268], ["As", 0.1234, 0.3763, 0.3844], ["As", 0.3795, 0.1232, 0.3954], ["As", 0.1276, 0.8726, 0.3941], ["As", 0.3838, 0.6269, 0.3884], ["As", 0.6243, 0.3689, 0.3859], ["As", 0.872, 0.1215, 0.3808], ["As", 0.6284, 0.8763, 0.3875], ["As", 0.8865, 0.6235, 0.3885], ["Ga", 0.0002, 0.2507, 0.3417], ["Ga", 0.2521, 0.9989, 0.3479], ["Ga", 0.0064, 0.7544, 0.3448], ["Ga", 0.2536, 0.5032, 0.3436], ["Ga", 0.4943, 0.2445, 0.3445], ["Ga", 0.7471, 0.9962, 0.341], ["Ga", 0.5017, 0.7518, 0.3436], ["Ga", 0.7521, 0.5003, 0.3444], ["As", 0.125, 0.125, 0.3], ["As", 0.375, 0.375, 0.3], ["As", 0.125, 0.625, 0.3], ["As", 0.375, 0.875, 0.3], ["As", 0.625, 0.125, 0.3], ["As", 0.875, 0.375, 0.3], ["As", 0.625, 0.625, 0.3], ["As", 0.875, 0.875, 0.3], ["Ga", 0.0, 0.0, 0.2572], ["Ga", 0.25, 0.25, 0.2572], ["Ga", 0.0, 0.5, 0.2572], ["Ga", 0.25, 0.75, 0.2572], ["Ga", 0.5, 0.0, 0.2572], ["Ga", 0.75, 0.25, 0.2572], ["Ga", 0.5, 0.5, 0.2572], ["Ga", 0.75, 0.75, 0.2572], ["As", 0.125, 0.375, 0.2143], ["As", 0.375, 0.125, 0.2143], ["As", 0.125, 0.875, 0.2143], ["As", 0.375, 0.625, 0.2143], ["As", 0.625, 0.375, 0.2143], ["As", 0.875, 0.125, 0.2143], ["As", 0.625, 0.875, 0.2143], ["As", 0.875, 0.625, 0.2143], ["Ga", 0.0, 0.25, 0.1714], ["Ga", 0.25, 0.0, 0.1714], ["Ga", 0.0, 0.75, 0.1714], ["Ga", 0.25, 0.5, 0.1714], ["Ga", 0.5, 0.25, 0.1714], ["Ga", 0.75, 0.0, 0.1714], ["Ga", 0.5, 0.75, 0.1714], ["Ga", 0.75, 0.5, 0.1714], ["As", 0.125, 0.125, 0.1286], ["As", 0.375, 0.375, 0.1286], ["As", 0.125, 0.625, 0.1286], ["As", 0.375, 0.875, 0.1286], ["As", 0.625, 0.125, 0.1286], ["As", 0.875, 0.375, 0.1286], ["As", 0.625, 0.625, 0.1286], ["As", 0.875, 0.875, 0.1286], ["Ga", 0.0013, 0.0013, 0.0817], ["Ga", 0.2437, 0.2565, 0.0837], ["Ga", 0.007, 0.4922, 0.0838], ["Ga", 0.2543, 0.7458, 0.0823], ["Ga", 0.497, 0.9999, 0.0881], ["Ga", 0.7552, 0.2485, 0.0834], ["Ga", 0.4964, 0.5001, 0.0835], ["Ga", 0.7538, 0.7481, 0.0877], ["As", 0.128, 0.3771, 0.0325], ["As", 0.3641, 0.1165, 0.0456], ["As", 0.1302, 0.8732, 0.0386], ["As", 0.3718, 0.6156, 0.0357], ["As", 0.6266, 0.3746, 0.0421], ["As", 0.8793, 0.1288, 0.0349], ["As", 0.6209, 0.8703, 0.049], ["As", 0.8812, 0.6247, 0.0454], ["Ga", 0.0308, 0.2323, 0.9854], ["Ga", 0.2494, 0.0078, 0.9944], ["Ga", 0.0068, 0.7359, 0.9994], ["Ga", 0.2242, 0.5229, 0.9823], ["Ga", 0.4964, 0.228, 0.0063], ["Ga", 0.718, 0.0083, 0.0055], ["Ga", 0.53, 0.7295, 0.0029], ["Ga", 0.7484, 0.5192, 0.0015], ["O", 0.0094, 0.4414, 0.6048], ["Mg", 0.458, 0.9245, 0.6799], ["Mg", 0.468, 0.8136, 0.7759], ["O", 0.8608, 0.3421, 0.8623], ["Mg", 0.7972, 0.6866, 0.5834], ["Mg", 0.1919, 0.1084, 0.9226], ["Mg", 0.8193, 0.7453, 0.6635], ["O", 0.6755, 0.4347, 0.7948], ["O", 0.7903, 0.7538, 0.7232], ["O", 0.0971, 0.9739, 0.6025], ["O", 0.4705, 0.2976, 0.9577], ["O", 0.6559, 0.6412, 0.9817], ["Nd", 0.9864, 0.7202, 0.7526], ["O", 0.1684, 0.5284, 0.545], ["O", 0.5301, 0.3675, 0.6227], ["O", 0.7683, 0.4225, 0.6419], ["Mg", 0.8577, 0.815, 0.5069], ["Mg", 0.0073, 0.4723, 0.5394], ["Nd", 0.6256, 0.531, 0.8571], ["O", 0.561, 0.5187, 0.4768], ["O", 0.4608, 0.8637, 0.872], ["Nd", 0.3304, 0.0217, 0.8527], ["Mg", 0.6136, 0.5144, 0.6565], ["Nd", 0.1889, 0.5366, 0.8517], ["O", 0.569, 0.9083, 0.6381], ["O", 0.1311, 0.6366, 0.7953], ["Mg", 0.2536, 0.2185, 0.5272], ["Mg", 0.7461, 0.742, 0.9443], ["Mg", 0.6243, 0.8231, 0.8494], ["Nd", 0.6797, 0.2311, 0.6361], ["O", 0.3428, 0.1802, 0.7312], ["O", 0.3385, 0.3663, 0.5403], ["O", 0.6927, 0.1067, 0.5846], ["O", 0.8724, 0.8862, 0.4523], ["O", 0.9896, 0.5644, 0.8842], ["O", 0.9762, 0.4611, 0.479], ["Mg", 0.0871, 0.866, 0.8459], ["O", 0.1206, 0.0985, 0.9758], ["O", 0.8284, 0.9354, 0.6585], ["Nd", 0.1925, 0.7287, 0.548], ["O", 0.895, 0.3762, 0.7408], ["O", 0.9266, 0.7737, 0.9515], ["Mg", 0.8415, 0.9276, 0.8254], ["Nd", 0.4012, 0.3307, 0.6793], ["O", 0.9321, 0.8381, 0.868], ["O", 0.1928, 0.6985, 0.6212], ["O", 0.5028, 0.9266, 0.4811], ["O", 0.7049, 0.8734, 0.7932], ["O", 0.8523, 0.5573, 0.5492], ["Nd", 0.7118, 0.9497, 0.728], ["Nd", 0.5425, 0.9873, 0.9269], ["O", 0.0027, 0.0981, 0.4709], ["O", 0.6509, 0.1215, 0.4581], ["Nd", 0.7044, 0.292, 0.7425], ["Nd", 0.7682, 0.4821, 0.4902], ["Mg", 0.7201, 0.7079, 0.7764], ["O", 0.8875, 0.097, 0.8269], ["Nd", 0.2863, 0.0198, 0.5977], ["Nd", 0.2753, 0.607, 0.6846], ["O", 0.6995, 0.3537, 0.5456], ["Nd", 0.399, 0.3405, 0.8951], ["O", 0.1205, 0.6471, 0.9718], ["Nd", 0.9442, 0.4117, 0.6752], ["O", 0.9999, 0.6135, 0.6827], ["Nd", 0.6815, 0.2932, 0.9457], ["Mg", 0.9275, 0.4194, 0.9126], ["Mg", 0.914, 0.0746, 0.6832], ["O", 0.9301, 0.0513, 0.5508], ["Nd", 0.2269, 0.0051, 0.7377], ["O", 0.3082, 0.8923, 0.7945], ["O", 0.5677, 0.4247, 0.7102], ["O", 0.0184, 0.274, 0.9313], ["O", 0.7268, 0.9152, 0.9584], ["Mg", 0.9472, 0.8931, 0.5785], ["O", 0.3126, 0.4435, 0.7283], ["O", 0.4373, 0.5583, 0.8751], ["O", 0.8391, 0.0997, 0.7356], ["O", 0.8171, 0.2929, 0.4665], ["Nd", 0.5358, 0.7204, 0.4914], ["O", 0.1656, 0.5916, 0.4558], ["O", 0.61, 0.1625, 0.7828], ["Nd", 0.7728, 0.1586, 0.523], ["O", 0.1224, 0.0121, 0.8777], ["O", 0.8965, 0.2148, 0.6499], ["O", 0.1659, 0.7864, 0.7216], ["O", 0.6924, 0.6663, 0.6302], ["O", 0.4913, 0.1243, 0.8758], ["O", 0.2687, 0.4996, 0.9296], ["O", 0.209, 0.2169, 0.5866], ["Mg", 0.055, 0.6954, 0.9181], ["O", 0.1344, 0.1304, 0.7866], ["Mg", 0.0666, 0.0039, 0.5149], ["O", 0.3586, 0.8543, 0.5639], ["O", 0.939, 0.3, 0.5416], ["O", 0.4998, 0.9421, 0.7352], ["Mg", 0.9937, 0.2764, 0.4796], ["O", 0.0279, 0.832, 0.5276], ["O", 0.4553, 0.6068, 0.6559], ["O", 0.2504, 0.4298, 0.6469], ["O", 0.607, 0.1169, 0.985], ["O", 0.715, 0.6958, 0.8859], ["O", 0.6052, 0.3474, 0.885], ["O", 0.067, 0.0221, 0.6989], ["Mg", 0.4977, 0.116, 0.7426], ["Nd", 0.6888, 0.1711, 0.8497], ["Nd", 0.898, 0.4463, 0.8061], ["Mg", 0.7139, 0.9489, 0.6083], ["O", 0.3588, 0.3954, 0.4503], ["Nd", 0.4744, 0.5121, 0.7682], ["O", 0.7723, 0.1479, 0.9157], ["O", 0.74, 0.7057, 0.4777], ["O", 0.7117, 0.9601, 0.8718], ["O", 0.486, 0.8028, 0.9565], ["O", 0.3236, 0.0074, 0.9439], ["Nd", 0.0364, 0.2081, 0.8573], ["O", 0.3495, 0.4124, 0.8159], ["O", 0.8546, 0.643, 0.805], ["Nd", 0.5162, 0.4318, 0.5565], ["Mg", 0.0421, 0.6082, 0.6232], ["O", 0.7781, 0.8459, 0.5609], ["O", 0.5684, 0.6832, 0.8041], ["O", 0.8095, 0.45, 0.9555], ["O", 0.1724, 0.2897, 0.4804], ["Nd", 0.3679, 0.7141, 0.9099], ["Nd", 0.0931, 0.853, 0.6593], ["Nd", 0.0126, 0.183, 0.5938], ["O", 0.9408, 0.747, 0.6148], ["Mg", 0.2179, 0.4024, 0.5897], ["Mg", 0.9728, 0.0665, 0.7738], ["Nd", 0.229, 0.3135, 0.775], ["O", 0.3865, 0.6834, 0.7462], ["O", 0.2392, 0.0449, 0.5236], ["Nd", 0.4996, 0.7397, 0.6091], ["O", 0.5908, 0.1636, 0.6937], ["O", 0.3114, 0.7647, 0.4858], ["O", 0.533, 0.6339, 0.552], ["Nd", 0.8765, 0.9769, 0.9161], ["O", 0.2473, 0.2121, 0.878], ["O", 0.0877, 0.3781, 0.8212], ["O", 0.9965, 0.8943, 0.7883], ["Mg", 0.8746, 0.6821, 0.8623], ["Mg", 0.3518, 0.9251, 0.5072], ["Mg", 0.2462, 0.742, 0.7719], ["O", 0.183, 0.739, 0.879], ["Mg", 0.2454, 0.4545, 0.4943], ["Mg", 0.8305, 0.4169, 0.584], ["O", 0.2984, 0.9439, 0.6632]]}, "definitions": "The barrier for holes is the channel's valence edge less the insulator's, and that for electrons is the insulator's conduction edge less the channel's. By our own rule, the glass's valence edge passes over one filled level for every 20 anions, which in oxides usually puts it 0.2 to 0.7 eV under the highest, and with nitrogen can put it further. Its conduction edge passes over up to as many empty levels that are spread over fewer than ten atoms.", "run_times": ["r²SCAN and HSE06 on the channel's crystal in our DFT code (8 atoms): 46 s on 16 vCPUs (Intel Xeon).", "melt, quench and vibrations of the glass with PET-MAD, 6 runs (108 atoms): 1,228 to 2,062 s each on 4 vCPUs (AMD EPYC, Intel Xeon).", "r²SCAN relaxation of the glass in our DFT code, 6 runs (108 atoms): 171 to 742 s each on 16 vCPUs (AMD EPYC, Intel Xeon).", "levels of the glass in our DFT code, once with HSE06 and twice with dielectric-dependent PBE0, 6 runs (108 atoms): 230 to 869 s each on 16 vCPUs (AMD EPYC, Intel Xeon).", "melt and quench of the insulator on the channel with PET-MAD, 10 runs (235 atoms): 1,196 to 2,361 s each on 16 vCPUs (AMD EPYC).", "r²SCAN relaxation of the stack in our DFT code, 10 runs (235 atoms): 392 to 679 s each on 16 vCPUs (AMD EPYC, Intel Xeon)."]}